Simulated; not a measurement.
{"formula": "Zr5Ru", "space_group": "C2/m", "property": "optical response and colour of a metal", "method": {"name": "r²SCAN", "program": "dft", "known_error": "In our tests on 21 metals, its reflectance near 633 nm missed the measured one by 4 percentage points in the median, but by 19 to 28 in copper, TiN and AuAl₂, and in an earlier test by 38 in VN."}, "notes": ["The spectrum is that of independent particles, without local fields or spin–orbit coupling. The free electrons' damping isn't calculated, but taken as 0.1 eV. The transitions between bands are smeared by 0.1 eV, and their lifetimes, which would smooth peaks and dips, are left out.", "A reflectance is a flat surface's at normal incidence, and the colour is that of its mirror reflection in daylight. They and ε are means over polarisations. The film is free-standing and has that mean ε, and the sunlight is AM1.5G. The sphere is far smaller than the wavelength, and a value for a range is a mean over photon energy.", "The lowest plasmon is taken as the first energy at which ε₁ rises through zero with an ε₂ under 2, or under 5 if that zero is sharp. The strongest peak of energy loss can lie far higher. Over 8 eV ε₁ often grazes zero, so the plasmon can be many eV wide, and another zero could have counted. Its energy hasn't been tested against measurement."], "values": {"unscreened_plasma_energy_of_free_electrons_eV": 3.99, "least_unscreened_plasma_energy_over_polarisations_eV": 3.31, "polarisation_of_plasmon_and_onset": "in the direction in which the crystal conducts best", "lowest_plasmon_eV": 16.86, "interband_onset_eV": null, "reflectance_percent": {"450 nm": 55, "550 nm": 55, "633 nm": 56, "650 nm": 56}, "permittivity_at_633_nm": {"ε1": 0.08, "ε2": 24}, "interband_ε2": {"0.5 eV": 81, "0.75 eV": 53, "1 eV": 39, "1.25 eV": 28, "1.5 eV": 27, "2 eV": 23, "3 eV": 17, "5 eV": 10}, "colour_CIELAB": {"L*": 79, "a*": 0, "b*": 1, "C*": 1}, "sunlight_absorbed_by_an_opaque_piece_percent": 39, "daylight_through_a_10_nm_film_percent": 20, "width_of_hyperbolic_range_eV": 0.0, "absorption_of_a_small_sphere_in_water_um2_per_um3": {"400 to 700 nm": 13, "700 to 1350 nm": 4.9}, "mean_interband_ε2_from_800_to_2500_nm": 42}, "structure": {"cell": {"a": 11.007, "b": 3.319, "c": 7.403, "beta": 109.71}, "sites": [["Zr", "2a", 0, 0, 0], ["Zr", "4i", 0.3304, 0, 0.1873], ["Zr", "4i", 0.3567, 0, 0.6416], ["Ru", "2c", 0, 0, 0.5]], "relaxed_in": "r²SCAN", "starting_structure": "a calculated one from the Alexandria database"}, "ground_state": {"method": "r²SCAN", "program": "dft", "energy_above_hull_meV_per_atom": 46, "magnetic_order": "none"}, "notes_on_the_results": {"notes": ["The free electrons' plasma energy is 3.99 eV (4.9 along b, 3.6 perpendicular to the bc plane and 3.3 along c). The plasmon is given for light polarised in the direction in which the crystal conducts best. That polarisation's ε₁ first rises through zero at 1.87 eV, but with an ε₂ of 22 that is too damped to count as a plasmon. The lowest zero that is sharp, or has little loss, is the plasmon at 16.86 eV.", "For light polarised in the direction in which the crystal conducts best, the ε₂ of the transitions between bands is already over 1 at 0.3 eV, the lowest energy that is looked at, so no onset is given. A clear window, in which it stays under 1 just above the plasmon, is looked for only where the plasmon lies under 5 eV.", "At 633 nm, by axis, ε is −3.9 + 24i at 49° from c, 0.43 + 22i along b and 3.7 + 25i at 29° from a. Depending on the polarisation, the reflectance runs from 55 to 60%, a contrast of 5 points.", "The absorption of a small sphere of it in water has no strong, clear peak between 0.5 and 5 eV, but rises to 52 μm² per μm³ by 5 eV. The sphere's plasmon needs ε₁ near −3.5 and a small ε₂.", "From 1.31 eV to 2.61 eV, ε₁ is negative for one polarisation and positive for another, and that is the widest of several such stretches. But to count as hyperbolic it has to be larger in size than ε₂ in both, and no such range is 0.05 eV wide. Within that stretch it comes nearest at 1.87 eV, where ε is −4.1 + 25i at 52° from c and 4.0 + 24i at 32° from a."]}, "run_times": {"this_property": ["r²SCAN single point with independent-particle optics (6 atoms, 525 k-points, 107 bands, k·p interpolation between the k-points): 1.8 min on 4 vCPUs (AMD EPYC)."]}}